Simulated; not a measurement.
{"formula": "BiVO4", "space_group": "C2", "property": "effective masses", "method": {"name": "r²SCAN without spin–orbit coupling or phonons, as the bare bands' conductivity masses, averaged over each edge's carriers at 300 K", "program": "The DFT code and BoltzTraP2 26.3.1", "known_error": "Without spin–orbit coupling, masses in compounds of Tl, Pb, Bi, Po or At can be far off, and in our tests on two lead chalcogenides were about four times the measured ones or more."}, "notes": ["A carrier's mass is the harmonic mean over directions.", "The distance to the next band is the least at one k-point, among the states within 0.1 eV of the edge.", "Spin–orbit coupling on its heavy atoms can change the masses markedly.", "Coordinates of k are in the reciprocal axes of the conventional cell.", "The remaining notes are on the crystal's structure and ground state.", "With spin–orbit coupling a gap in r²SCAN is usually too narrow, so it needn't be nearer the real one than the gap without."], "caution": "Some of these results are doubtful; see the notes after them.", "values": {"electron_mass_mₑ": 1.4, "electron_masses_by_direction_mₑ": {"at 7° from [10−1]": 0.94, "along b": 1.8, "at 19° from [101]": 2.1}, "electron_density_of_states_mass_mₑ": 1.4, "effective_density_of_conduction_states_at_300_K_per_cm3": 4.3e+19, "conduction_bottom_at": "zone-boundary point k = (1, 0, −0.5)", "distance_to_the_next_conduction_band_eV": 0.43, "hole_mass_mₑ": 2.5, "hole_masses_by_direction_mₑ": {"at 5° from a": 1.3, "along b": 3.0, "at 5° from the normal to the ab plane": 16}, "hole_density_of_states_mass_mₑ": 6.3, "effective_density_of_valence_states_at_300_K_per_cm3": 3.9e+20, "valence_top_at": "zone-boundary point k = (1, 0, −0.5)", "distance_to_the_next_valence_band_eV": 0.34}, "structure": {"cell": {"a": 7.734, "b": 5.485, "c": 5.263, "beta": 123.84}, "sites": [["Bi", "2a", 0, 0, 0], ["V", "2b", 0, 0.4327, 0.5], ["O", "4c", 0.1212, 0.2621, 0.8354], ["O", "4c", 0.193, 0.6101, 0.5433]], "relaxed_in": "r²SCAN", "starting_structure": "a calculated one from the Materials Project"}, "ground_state": {"method": "r²SCAN", "program": "dft", "energy_above_hull_meV_per_atom": 51, "magnetic_order": "none"}, "notes_on_the_results": {"notes": ["HSE06 puts the valence top at zone-boundary point k = (0, 0, 0.5), so the holes' masses may differ from these.", "The remaining notes are on the crystal's structure and ground state.", "The crystal lies 51 meV per atom above another structure of this formula, one from the Materials Project in space group I4_1/a.", "Without spin–orbit coupling, a wide gap in r²SCAN of an oxide of Bi is typically within about 10% of the measured edge of absorption."]}, "run_times": {"this_property": ["r²SCAN single point with band energies, 6 runs (6 atoms, 100 k-points): from 6 s (bands at 1 k-point) to 16 s (bands at 320 k-points) on 4 vCPUs (AMD EPYC), summing to 73 s.", "BoltzTraP2, band interpolation and Boltzmann transport (6 atoms, 3 bands, 685 irreducible k-points): 13 s on 4 vCPUs (Intel Xeon).", "Together these used 5.7 vCPU-minutes."]}}